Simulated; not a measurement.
{"formula": "Bi2MnSe4", "space_group": "C2/m", "property": "electric field gradients and quadrupole couplings", "method": {"name": "r²SCAN+rVV10", "program": "dft", "known_error": "In our tests on 74 crystals, none a known magnet or with a U, 83 quadrupole couplings lay typically 10% from the measured ones, but small ones can be far off, and in four salts with nearly degenerate d orbitals Fe's Mössbauer splittings were mostly 1.6 to 3 times too large."}, "notes": ["The gradients are for atoms at rest. Vzz is the tensor's principal value of largest size. A coupling is the size of eQVzz/h, for the isotope's tabulated quadrupole moment Q (Stone, IAEA, INDC(NDS)-0833, 2021, and for Bi arXiv:2503.19488). A site's number counts its element's sites in the structure's order. The gradients are calculated with harder PAW data than usual, which can change the gradients at elements other than Bi by about a tenth.", "Spin–orbit coupling is left out, which can move the gradients at and beside Bi. In our tests it moved some heavy elements' by next to nothing, and Bi's in Bi₂Se₃ by over half.", "The gradients are those of the magnetic state, whose order, uneven filling of the orbitals or slight distortion can give a site a gradient or an asymmetry that the structure's symmetry forbids. Where it makes a site's atoms differ, the largest is given. An NQR line leaves out the hyperfine field of that order, which would split it.", "The remaining notes are on the crystal's structure and ground state.", "A crystal with this formula and space group has been made, but this one began from another, predicted structure, and needn't have the same arrangement of atoms.", "Without spin–orbit coupling, the gap in r²SCAN+rVV10 of a compound of Pb, Bi or Po can be far wider than the real one, as it is in PbTe and Bi₂Te₃.", "With spin–orbit coupling a gap in r²SCAN+rVV10 is usually too narrow, so it needn't be nearer the real one than the gap without.", "r²SCAN+rVV10 can choose the wrong magnetic order, or give one to a crystal that really has none."], "caution": "The crystal's structure or ground state is in some doubt; see the notes after the results.", "structure": {"cell": {"a": 14.559, "b": 4.043, "c": 7.15, "beta": 117.18}, "sites": [["Bi", "4i", 0.2725, 0, 0.283], ["Mn", "2a", 0, 0, 0], ["Se", "4i", 0.1102, 0, 0.4292], ["Se", "4i", 0.3823, 0, 0.0256]], "relaxed_in": "r²SCAN+rVV10", "starting_structure": "a calculated one from the Alexandria database"}, "values": {"sites": {"Bi": {"Vzz_1e21_V_per_m2": 6.71, "asymmetry": 0.3, "Vzz_axis": "at 65° to its shortest bond (to Se)", "isotope": "209Bi", "quadrupole_coupling_size_MHz": 68.4, "highest_NQR_line_MHz": 11.3}, "Mn": {"Vzz_1e21_V_per_m2": 1.51, "asymmetry": 0.73, "isotope": "55Mn", "quadrupole_coupling_size_MHz": 12.0, "highest_NQR_line_MHz": 3.32}, "Se1": {"Vzz_1e21_V_per_m2": -7.33, "asymmetry": 0.71}, "Se2": {"Vzz_1e21_V_per_m2": 3.36, "asymmetry": 0.79}}}, "ground_state": {"method": "r²SCAN+rVV10", "program": "dft", "energy_above_hull_meV_per_atom": 48, "magnetic_order": "antiferromagnetic"}, "notes_on_the_results": {"notes": ["By Löwdin's projections, Bi's p orbital along the axis of Vzz holds 0.76 electrons, and the two across it 0.78 each on average. These counts move charge from anions to cations, so they compare only between sites with like neighbours, and to about 0.03 electron. In our tests an imbalance of under 0.2 electron followed the gradient poorly.", "The remaining notes are on the crystal's structure and ground state.", "Another structure of this formula, one from the Materials Project in space group C2/m too but with its atoms arranged differently, lies 47 meV per atom below the crystal."]}, "run_times": {"this_property": ["r²SCAN+rVV10 single point with electric field gradients (14 atoms, 120 k-points, spin-polarised, 800 eV cutoff): 98 s on 16 vCPUs (AMD EPYC).", "r²SCAN+rVV10 single point (14 atoms, 120 k-points, spin-polarised): 54 s on 16 vCPUs (AMD EPYC).", "Together these used 41 vCPU-minutes."]}}